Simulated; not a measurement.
{"formula": "Ga0.733Ir0.267As", "space_group": "F-43m", "property": "random alloy", "of": {"alloy": "Ga1-xIrxAs", "x": 0.267}, "method": {"name": "r²SCAN on a special quasirandom cell of 60 atoms, at 0 K and without the entropy of mixing", "program": "The DFT code, and icet 4.0 for the arrangement", "known_error": "We have no test on such alloys, and in our tests on eight alloys of two metals, the mixing energy missed the measured or fitted one by 17 meV per atom on average, and by 48 in Cu–Au."}, "notes": ["The distances are means over each shared site's 4 nearest atoms.", "The formation energy is relative to fcc Ir, α-Ga and black As (not its usual form)."], "caution": "Some of these results are doubtful; see the notes after them.", "values": {"mixing_energy_meV_per_atom": 98.6, "interaction_parameter_eV_per_shared_site": 1.008, "formation_energy_eV_per_atom": -0.244, "net_spin_moment_μB_per_atom": 0.0, "density_g_per_cm3": 6.64, "volume_Å3_per_atom": 22.18, "volume_above_vegards_law_percent": 0.4, "mean_nearest_neighbour_distances_Å": {"Ga–As": 2.46, "Ir–As": 2.38}}, "structure": {"cell": {"a": 5.62}, "sites": [[{"Ga": 0.733, "Ir": 0.267}, "4a", 0, 0, 0], ["As", "4c", 0.25, 0.25, 0.25]], "relaxed_in": "r²SCAN", "starting_structure": "one between the relaxed GaAs and IrAs, both begun in the structure of GaAs, which is a measured one from the Crystallography Open Database"}, "ground_state": {"method": "r²SCAN", "program": "dft", "energy_above_hull_meV_per_atom": 245}, "notes_on_the_results": {"notes": ["The cell has no gap in r²SCAN, so HSE06 wasn't run.", "By a learned potential, IrAs would distort in this structure and gain 109 meV per atom. Its energy and volume leave that out, while the alloy's cell was free to distort, so the mixing energy may be too low, and the departure from Vegard's law may be the distortion's.", "Among measured and predicted phases the hull is of GaAs (F-43m), IrAs2 (P2_1/c) and Ir3Ga5 (P-4n2), and lies 146 meV per atom below the end members in this structure, from which the mixing energy is taken.", "The mixing energy takes the end members on their usual meshes, and would be 99.1 meV per atom with them on the cell's own k-points. In our tests on small cells of metals, the k-points left errors of up to 4 meV per atom in the mixing energy.", "Neither end member was found to have moments, and the cell was started with parallel spins on Ir. Another cell, which was started without spin, gave a mixing energy of 98.7 meV per atom, at x = 0.267. No other start was tried, so a lower state may exist.", "The cell ended with next to no moment.", "The structure is the supercell's average, in GaAs's symmetry, and the atoms lie up to 0.45 Å from its sites. A learned potential took the relaxation's first steps, and DFT finished it."]}, "run_times": {"this_property": ["r²SCAN single point, 2 runs (2 atoms): 4 s (9×9×9 k-mesh) and 11 s (6×6×6 k-mesh, spin-polarised) on 4 vCPUs (Intel Xeon).", "r²SCAN relaxation (2 atoms, 7×7×7 k-mesh, 4 steps): 10 s on 4 vCPUs (Intel Xeon).", "r²SCAN single point with band energies, 2 runs (2 atoms, 8×8×8 k-mesh): 6 s (bands at 2 k-points) and 14 s (bands at 96 k-points) on 4 vCPUs (Intel Xeon).", "The learned potential PET-MAD, first guess at the structure, which DFT may not use (2 atoms): 9 s on 4 vCPUs (AMD EPYC).", "r²SCAN single point, 7 runs (2 atoms): from 5 s (11×11×11 k-mesh, light settings) to 26 s (2,880 k-points) on 4 vCPUs, summing to 77 s.", "r²SCAN single point, 2 runs (60 atoms, 96 k-points): 3.1 to 3.5 min each on 16 vCPUs (AMD EPYC).", "r²SCAN relaxation, 4 runs (2 atoms): from 5 s (1,024 k-points, 2 steps) to 14 s (17×17×17 k-mesh, 3 steps) on 4 vCPUs (AMD EPYC), summing to 35 s.", "r²SCAN relaxation, 3 runs (60 atoms, 36 k-points): from 4.0 min (4 steps) to 8.2 min (spin-polarised, 4 steps) on 16 vCPUs (AMD EPYC), summing to 19 min.", "r²SCAN single point with band energies (2 atoms, 10×10×10 k-mesh, bands at 177 k-points): 8 s on 4 vCPUs (AMD EPYC).", "The learned potential PET-OMat, relaxations of the shaken end members, with the choice of their supercell (60 atoms): 74 s on 4 vCPUs (AMD EPYC).", "icet and the learned potential PET-OMat, search for a special quasirandom structure, and its relaxation to start DFT from (60 atoms): 44 s on 4 vCPUs (AMD EPYC).", "r²SCAN relaxation, unconverged, 6 runs (60 atoms, 36 k-points): from 6.2 min (6 steps) to 17 min (spin-polarised, 7 steps) on 16 vCPUs (AMD EPYC), summing to 72 min.", "Together these used 26 vCPU-hours.", "Its runs, timed or not, include those on its pure end members."]}}